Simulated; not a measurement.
{"formula": "SrLaY2Ru", "space_group": "P4/mmm", "property": "plasma frequency and Fermi velocity", "method": {"name": "r²SCAN", "program": "The DFT code and BoltzTraP2 26.3.1", "known_error": "In our tests on 28 metals, its plasma frequencies missed the measured ones by 13% in the median and were mostly too high, most of all in the magnets Fe and FeSn, at 1.7 and 2.6 times the measured."}, "notes": ["BoltzTraP2 interpolated the bands from 1872 irreducible k-points. The sums over the Fermi surface are at 300 K, without spin–orbit coupling. The plasma frequency is Drude's, unscreened. All electrons are taken to have one mean free path λ, which isn't calculated. Correlations that make electrons heavier are left out."], "structure": {"cell": {"a": 5.574, "c": 5.578}, "sites": [["Sr", "1a", 0, 0, 0], ["La", "1c", 0.5, 0.5, 0], ["Y", "2e", 0, 0.5, 0.5], ["Ru", "1d", 0.5, 0.5, 0.5]], "relaxed_in": "r²SCAN", "starting_structure": "a calculated one from the Alexandria database"}, "values": {"plasma_frequency_eV": 2.52, "rms_fermi_velocity_1e5_m_per_s": 3.53, "resistivity_times_mean_free_path_1e-16_ohm_m2": 29.3, "lowest_plasma_frequency_eV": 2.27, "highest_plasma_frequency_eV": 2.95, "resistivity_times_mean_free_path_along_best_axis_1e-16_ohm_m2": 21.1, "resistivity_times_mean_free_path_along_worst_axis_1e-16_ohm_m2": 36.2}, "ground_state": {"method": "r²SCAN", "program": "dft", "energy_above_hull_meV_per_atom": 88, "magnetic_order": "none"}, "notes_on_the_results": {"notes": ["The plasma frequency is 2.27 eV in the ab plane and 2.95 along c, with a root mean square of 2.52. On their own k-mesh, these sums have 0.68 states per eV and atom at the Fermi level.", "The resistivity times λ is 36.2 × 10⁻¹⁶ Ω m² in the ab plane and 21.1 along c, with a harmonic mean of 29.3."]}, "run_times": {"this_property": ["r²SCAN single point with band energies, 2 runs (5 atoms, 250 k-points): 10 s (bands at 58 k-points) and 36 s (bands at 128 k-points) on 4 vCPUs.", "r²SCAN single point with band energies, 7 runs (5 atoms, 250 k-points): from 7 s (bands at 294 k-points) to 21 s (bands at 1,872 k-points) on 16 vCPUs (AMD EPYC), summing to 74 s.", "BoltzTraP2, band interpolation and Boltzmann transport, 5 runs (5 atoms, 5 bands): from 3 s (58 irreducible k-points) to 27 s (1,872 irreducible k-points) on 4 vCPUs, summing to 43 s.", "Together these used 26 vCPU-minutes."]}}